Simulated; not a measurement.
{"formula": "YRh2", "space_group": "P6_3/mmc", "property": "optical response and colour of a metal", "method": {"name": "r²SCAN", "program": "dft", "known_error": "In our tests on 21 metals, its reflectance near 633 nm missed the measured one by 4 percentage points in the median, but by 19 to 28 in copper, TiN and AuAl₂, and in an earlier test by 38 in VN."}, "notes": ["The spectrum is that of independent particles, without local fields or spin–orbit coupling. The free electrons' damping isn't calculated, but taken as 0.1 eV. The transitions between bands are smeared by 0.1 eV, and their lifetimes, which would smooth peaks and dips, are left out.", "A reflectance is a flat surface's at normal incidence, and the colour is that of its mirror reflection in daylight. They and ε are means over polarisations. The film is free-standing and has that mean ε, and the sunlight is AM1.5G. The sphere is far smaller than the wavelength, and a value for a range is a mean over photon energy. The dip is the lowest clear local minimum from 390 to 750 nm, and its place is only rough.", "The lowest plasmon is taken as the first energy at which ε₁ rises through zero with an ε₂ under 2, or under 5 if that zero is sharp. The strongest peak of energy loss can lie far higher. Over 8 eV ε₁ often grazes zero, so the plasmon can be many eV wide, and another zero could have counted. Its energy hasn't been tested against measurement."], "structure": {"cell": {"a": 5.299, "c": 8.684}, "sites": [["Y", "4f", "1/3", "2/3", 0.0669], ["Rh", "2a", 0, 0, 0], ["Rh", "6h", 0.8315, 0.663, 0.25]], "relaxed_in": "r²SCAN", "starting_structure": "a calculated one from the Alexandria database"}, "values": {"unscreened_plasma_energy_of_free_electrons_eV": 2.17, "least_unscreened_plasma_energy_over_polarisations_eV": 2.04, "polarisation_of_plasmon_and_onset": "along c", "lowest_plasmon_eV": 9.7, "interband_onset_eV": null, "reflectance_percent": {"450 nm": 58, "550 nm": 62, "633 nm": 62, "650 nm": 62}, "permittivity_at_633_nm": {"ε1": -2.7, "ε2": 30}, "dip_in_reflectance": {"wavelength_nm": 460, "reflectance_percent": 58}, "interband_ε2": {"0.5 eV": 94, "0.75 eV": 86, "1 eV": 58, "1.25 eV": 42, "1.5 eV": 35, "2 eV": 30, "3 eV": 19, "5 eV": 7.1}, "plasmonic_quality_−ε1/ε2_at_633_nm": 0.09, "colour_CIELAB": {"L*": 83, "a*": 0, "b*": 3, "C*": 3}, "sunlight_absorbed_by_an_opaque_piece_percent": 36, "daylight_through_a_10_nm_film_percent": 16, "width_of_hyperbolic_range_eV": 0.0, "absorption_of_a_small_sphere_in_water_um2_per_um3": {"400 to 700 nm": 11, "700 to 1350 nm": 3.7}, "mean_interband_ε2_from_800_to_2500_nm": 61}, "ground_state": {"method": "r²SCAN", "program": "dft", "energy_above_hull_meV_per_atom": 35, "magnetic_order": "none"}, "notes_on_the_results": {"notes": ["The free electrons' plasma energy is 2.17 eV (2.0 across c and 2.4 along c). The plasmon is given for light polarised along c, where the crystal conducts best. That polarisation's ε₁ first rises through zero at 0.26 eV, but with an ε₂ of 180 that is too damped to count as a plasmon. The lowest zero that is sharp, or has little loss, is the plasmon at 9.70 eV.", "For light polarised along c, the ε₂ of the transitions between bands is already over 1 at 0.3 eV, the lowest energy that is looked at, so no onset is given. A clear window, in which it stays under 1 just above the plasmon, is looked for only where the plasmon lies under 5 eV.", "The absorption of a small sphere of it in water has no strong, clear peak between 0.5 and 5 eV, but rises to 76 μm² per μm³ by 5 eV. The sphere's plasmon needs ε₁ near −3.5 and a small ε₂.", "From 1.43 eV to 1.86 eV, ε₁ is negative for one polarisation and positive for another. But to count as hyperbolic it has to be larger in size than ε₂ in both, and no such range is 0.05 eV wide. Within that stretch it comes nearest at 1.52 eV, where ε is −4.0 + 36i across c and 3.3 + 32i along c.", "The remaining notes are on the crystal's structure and ground state.", "The crystal lies 35 meV per atom above another structure of this formula, a measured one (COD 1537870) in space group Fd-3m."]}, "run_times": {"this_property": ["r²SCAN single point with independent-particle optics (12 atoms, 320 k-points, 214 bands, k·p interpolation between the k-points): 2.2 min on 4 vCPUs (Intel Xeon)."]}}